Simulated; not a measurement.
{"formula": "Rb2LuCuCl6", "space_group": "Fm-3m", "property": "relaxed structure and formation energy", "method": {"name": "r²SCAN+rVV10", "program": "dft"}, "notes": ["A learned potential took the relaxation's first steps, and DFT finished it. No distortion of lower symmetry was looked for, except any that an order of spins or orbitals brings, so the crystal may be unstable against one.", "The hull is built from a list of measured and predicted phases of these elements, in the same method. Most of those were relaxed by a learned potential and then loosely by DFT, which in a few left the potential's cell as it was.", "In our tests the cohesive energies of 22 transition metals missed by 0.4 eV per atom on average, and a compound carries its elements' errors in proportion.", "Our list of phases has no other structure of this formula, so none was compared.", "The relaxed crystal is itself among the listed phases, one from the Materials Project.", "r²SCAN binds monovalent Cu in halides too weakly against divalent Cu and the metal, by 0.3 to 0.5 eV for each Cu atom in our tests against measurement. So it makes the real CuCl, CuBr and CuI unstable, and halides with less Cu too stable.", "r²SCAN+rVV10 puts Cu's and Ag's filled d levels too high, so such a compound's gap is typically 1 to 2 eV too narrow, and can close."], "values": {"formation_energy_eV_per_atom": -2.127, "energy_above_hull_meV_per_atom": 24, "cohesive_energy_eV_per_atom": 3.95, "band_gap_eV": 3.0, "gap_is_direct": false, "least_direct_gap_eV": 3.24, "density_g_per_cm3": 3.99, "volume_Å3_per_atom": 25.92, "magnetic_order": "none", "dimensions_of_bonding": 3, "is_polar": false, "nearest_neighbours_Å": {"Cu–Cl": 2.5, "Lu–Cl": 2.56, "Rb–Cl": 3.58}, "neighbours": {"Rb": "12 Cl at 3.58 Å [RbCl₁₂ cuboctahedron]", "Lu": "6 Cl at 2.56 Å [LuCl₆ octahedron]", "Cu": "6 Cl at 2.50 Å [CuCl₆ octahedron]", "Cl": "1 Cu at 2.50 Å, 1 Lu at 2.56 Å and 4 Rb at 3.58 Å"}, "lowest_mixture_of_other_formulas": [{"formula": "Rb2LuCl5", "space_group": "C2", "share_of_atoms": 0.8, "formation_energy_eV_per_atom": -2.529, "structure_is_from": "our own calculations"}, {"formula": "Cu3Cl4", "space_group": "I-42m", "share_of_atoms": 0.175, "formation_energy_eV_per_atom": -0.725, "structure_is_from": "OQMD"}, {"formula": "Cu", "share_of_atoms": 0.025}], "energy_above_that_mixture_meV_per_atom": 24}, "structure": {"cell": {"a": 10.121}, "sites": [["Rb", "8c", 0.25, 0.25, 0.25], ["Lu", "4a", 0, 0, 0], ["Cu", "4b", 0.5, 0.5, 0.5], ["Cl", "24e", 0.2531, 0, 0]], "relaxed_in": "r²SCAN+rVV10", "before_relaxation": {"source": "a calculated one from the Materials Project", "space_group": "Fm-3m", "cell": {"a": 10.322}, "sites": [["Rb", "8c", 0.25, 0.25, 0.25], ["Lu", "4a", 0, 0, 0], ["Cu", "4b", 0.5, 0.5, 0.5], ["Cl", "24e", 0.2506, 0, 0]]}}, "notes_on_the_results": {"notes": ["Through its 6 Cl, Lu shares corners with 6 Cu. Through its 6 Cl, Cu shares corners with 6 Lu. That count leaves out Rb.", "The formation energy is relative to bcc Rb, hcp Lu (ferromagnetic in r²SCAN+rVV10, unlike the real metal; the moments lower that metal by about 25 meV per Lu atom), fcc Cu and Cl₂ molecules.", "No moments survive from a start with parallel spins.", "The band gap is indirect, from L to Γ. The least direct gap lies at Γ."], "on_the_method": {"known_error": "On compounds with a large volume per atom in our tests, it missed measured formation enthalpies by 0.06 eV per atom and volumes by 1.7% on average. Its competing phases and elements may have used any of our builds. Put on one zero, their energies agreed within 0.13 meV per atom in nine of ten, but about one magnetic run in fifty ended in another state."}}, "run_times": {"relaxation_and_ground_state": ["The learned potential PET-MAD, first guess at the structure, which DFT may not use (10 atoms): 13 s on 4 vCPUs (Intel Xeon).", "r²SCAN+rVV10 single point, 2 runs (10 atoms): 7 s (4×4×4 k-mesh, spin-polarised) and 11 s (6×6×6 k-mesh) on 4 vCPUs (Intel Xeon).", "r²SCAN+rVV10 relaxation (10 atoms, 4×4×4 k-mesh, 5 steps): 8 s on 4 vCPUs (Intel Xeon).", "r²SCAN+rVV10 single point with band energies, 2 runs (10 atoms, 4×4×4 k-mesh): 8 s (bands at 5 k-points) and 14 s (bands at 20 k-points) on 4 vCPUs (Intel Xeon).", "Together these used 4.1 vCPU-minutes."]}}